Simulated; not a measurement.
{"formula": "TlAuS2", "space_group": "P4/mbm", "property": "plasma frequency and Fermi velocity", "method": {"name": "r²SCAN+rVV10", "program": "The DFT code and BoltzTraP2 26.3.1", "known_error": "In our tests on 28 metals, its plasma frequencies missed the measured ones by 13% in the median and were mostly too high, most of all in the magnets Fe and FeSn, at 1.7 and 2.6 times the measured."}, "notes": ["BoltzTraP2 interpolated the bands from 285 irreducible k-points. The sums over the Fermi surface are at 300 K, without spin–orbit coupling. The plasma frequency is Drude's, unscreened. All electrons are taken to have one mean free path λ, which isn't calculated. Correlations that make electrons heavier are left out."], "caution": "Some of these results are doubtful; see the notes after them.", "values": {"plasma_frequency_eV": 0.47, "rms_fermi_velocity_1e5_m_per_s": 2.43, "resistivity_times_mean_free_path_1e-16_ohm_m2": 557, "lowest_plasma_frequency_eV": 0.44, "highest_plasma_frequency_eV": 0.52, "resistivity_times_mean_free_path_along_best_axis_1e-16_ohm_m2": 473, "resistivity_times_mean_free_path_along_worst_axis_1e-16_ohm_m2": 612}, "structure": {"cell": {"a": 7.451, "c": 3.491}, "sites": [["Tl", "2a", 0, 0, 0], ["Au", "2d", 0, 0.5, 0], ["S", "4h", 0.1512, 0.6512, 0.5]], "relaxed_in": "r²SCAN+rVV10", "starting_structure": "a calculated one, made by putting other elements into a structure from the Materials Project or the Crystallography Open Database and relaxing it with the learned potential PET-OMat"}, "ground_state": {"method": "r²SCAN+rVV10", "program": "dft", "energy_above_hull_meV_per_atom": 10, "magnetic_order": "none"}, "notes_on_the_results": {"notes": ["The plasma frequency is 0.44 eV in the ab plane and 0.52 along c, with a root mean square of 0.47. On their own k-mesh, these sums have 0.035 states per eV and atom at the Fermi level.", "The resistivity times λ is 612 × 10⁻¹⁶ Ω m² in the ab plane and 473 along c, with a harmonic mean of 557.", "In this method it has few carriers, whose number rests on a slight overlap of the bands, so these figures are only rough.", "The remaining notes are on the crystal's structure and ground state.", "The ground state's bands, in r²SCAN+rVV10, touch or overlap only slightly, and that functional can close a real gap."]}, "run_times": {"this_property": ["r²SCAN+rVV10 single point with band energies (8 atoms, 224 k-points, bands at 54 k-points): 12 s on 4 vCPUs (Intel Xeon).", "r²SCAN+rVV10 single point with band energies, 4 runs (8 atoms, 224 k-points): from 8 s (bands at 120 k-points) to 23 s (bands at 320 k-points) on 16 vCPUs (Intel Xeon), summing to 51 s.", "BoltzTraP2, band interpolation and Boltzmann transport, 3 runs (8 atoms, 3 bands): from 2 s (54 irreducible k-points) to 3 s (285 irreducible k-points) on 4 vCPUs (AMD EPYC), summing to 7 s.", "Together these used 15 vCPU-minutes."]}}